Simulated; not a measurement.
{"material": "amorphous In₅₇Sn₄₃ oxide", "family": "amorphous oxide semiconductors", "design": {"base": "Sn", "second": "In", "second_percent": 57, "third": null, "third_percent": 0, "fourth": null, "fourth_percent": 0}, "nominal_atomic_percent": {"In": 20.99, "O": 63.17, "Sn": 15.84}, "method": "One cell of this glass, which learned potentials quenched from the melt and DFT then relaxed. One cell's values scatter about the glass's. Springs kept the hot anions from pairing. So fast a quench leaves more disorder than a real glass has, and the composition may really crystallise or unmix. VASP then calculated the cells in r²SCAN+rVV10 at one k-point, without spin. A cell counts as relaxed if no force is over 0.15 eV/Å. A learned potential proposes how the ions follow a strain or a field, and directions in which it slides are pinned. That can leave one cell's modulus a fifth too high. The moduli are Voigt's averages, an upper bound. Neighbours are counted within 1.32 times the cation's usual distance to its three nearest anions, and their means are over the cations. The mean bond length averages each kind of bond's median. The formation energy is from the elements' crystals and molecules, whose runs had their own cutoff and k-meshes, with no correction. The electrons' responses are plain r²SCAN's. The spectrum is of independent electrons on a finer mesh, with the empty bands raised by HSE06's shift. Tauc's line is fitted where α is 30,000 to 200,000 per cm, and no gap is given where it ends well below the cells' lowest transitions. The index is at 633 nm, from ε∞ in a finite field, with that spectrum's dispersion.", "check_against_measurements": {"summary": "Against measurements on dense films and bulk glasses of oxides and oxynitrides, this method's mean error, and its root-mean-square error in a change, were: density 1% low and 5% (45 cases); Young's modulus 18% low and 21% (29 cases); index 1% high and 3% (34 cases); dielectric constant κ 3% low and 37% (76 cases); Tauc gap 13% low and 23% (31 cases, and 1 with no value). Over amorphous materials of all sorts, they were 1% high and 2% for 50 bond lengths, and 1% high and 13% for 53 coordination numbers. No formation energy or thermal conductivity was compared.", "properties": {"density": {"bar": "met", "least_change_taken_as_resolved": "12%"}, "Young's modulus": {"bar": "missed, with an error in a change of 21% (23% among films), against a bar of 11% and 64% for predicting no change", "least_change_taken_as_resolved": "26%"}, "refractive index": {"bar": "missed, with an error in a change of 4.1% among films, against a bar of 3.5% and 19% for predicting no change", "least_change_taken_as_resolved": "7%"}, "dielectric constant κ": {"bar": "missed, with an error in a change of 37% (45% among films), against a bar of 15% and 90% for predicting no change", "least_change_taken_as_resolved": "57%"}, "mean bond length": {"bar": "missed, with an error in a change of 2.7% among films, against a bar of 2% and 22% for predicting no change", "least_change_taken_as_resolved": "4%"}, "mean coordination number": {"bar": "missed, with an error in a change of 13% (15% among films), against a bar of 10% and 69% for predicting no change", "least_change_taken_as_resolved": "17%"}}}, "atoms_in_the_cell": {"In": 22, "O": 65, "Sn": 16}, "density_g_per_cm3": 6.798, "youngs_modulus_gpa": 120.328, "mean_coordination": 5.789, "mean_bond_length_angstrom": 2.113, "formation_energy_ev_per_atom": -1.766, "bulk_modulus_gpa": 119.459, "shear_modulus_gpa": 45.164, "failures": [], "structure_from_the_learned_potential": {"cubic_cell_side_angstrom": 11.043, "positions_angstrom": {"In": [[4.894, 6.344, 9.872], [0.252, 6.857, 7.203], [8.492, 9.788, 0.878], [10.271, 5.214, 10.507], [6.665, 3.167, 3.418], [3.372, 3.589, 4.589], [3.409, 10.44, 3.758], [5.407, 0.587, 1.564], [8.763, 5.246, 4.976], [5.928, 10.924, 5.676], [7.559, 5.325, 8.22], [10.615, 10.953, 6.709], [2.115, 3.56, 10.419], [8.168, 0.617, 8.673], [6.0, 2.986, 6.872], [0.444, 9.249, 3.501], [2.731, 1.382, 7.159], [7.699, 6.332, 1.163], [6.884, 3.031, 10.765], [2.979, 9.306, 6.924], [5.91, 7.106, 6.309], [10.473, 1.436, 10.904]], "O": [[0.966, 2.456, 6.553], [5.76, 6.358, 2.066], [9.76, 6.81, 5.841], [8.391, 1.546, 10.501], [10.58, 4.45, 3.871], [7.272, 6.637, 9.881], [3.648, 10.468, 0.999], [3.877, 3.272, 6.644], [7.276, 8.333, 1.769], [9.834, 6.074, 1.663], [0.574, 4.431, 1.009], [1.463, 10.718, 7.298], [1.571, 1.218, 0.258], [4.723, 7.214, 4.67], [2.398, 8.901, 4.897], [5.212, 0.594, 10.4], [4.884, 4.23, 3.459], [2.3, 7.335, 7.346], [5.556, 4.709, 0.0], [5.486, 10.04, 3.716], [8.652, 2.41, 3.401], [7.918, 10.436, 5.067], [3.21, 4.911, 9.324], [9.562, 3.59, 6.15], [1.188, 8.412, 1.386], [2.641, 5.619, 2.685], [2.753, 1.983, 9.142], [6.092, 2.545, 1.538], [10.315, 0.882, 4.829], [2.726, 5.423, 5.421], [3.845, 1.325, 2.909], [9.937, 1.444, 8.021], [0.974, 4.945, 7.594], [10.516, 8.123, 8.638], [9.583, 5.086, 8.55], [3.466, 6.525, 0.397], [8.861, 9.859, 7.537], [6.906, 3.385, 8.666], [3.122, 3.299, 1.159], [10.567, 9.259, 5.434], [3.698, 10.649, 8.45], [0.085, 3.216, 9.798], [6.328, 0.621, 7.697], [0.804, 7.161, 3.629], [4.966, 6.0, 7.775], [9.755, 9.99, 2.609], [5.328, 9.094, 7.06], [7.952, 4.856, 3.08], [2.075, 9.423, 10.158], [7.39, 9.835, 9.777], [6.974, 4.948, 6.202], [1.681, 2.687, 3.92], [7.748, 7.472, 7.394], [10.741, 2.11, 1.866], [4.776, 8.494, 10.121], [7.442, 0.167, 1.983], [8.549, 4.271, 0.415], [3.757, 8.338, 2.597], [7.308, 7.63, 4.702], [0.704, 6.663, 10.654], [9.28, 8.042, 10.933], [3.806, 0.174, 5.77], [6.245, 1.973, 5.113], [10.205, 10.423, 10.636], [1.519, 10.973, 3.074]], "Sn": [[2.796, 7.045, 4.144], [3.259, 8.514, 0.614], [8.496, 8.278, 9.07], [0.236, 8.66, 10.52], [10.924, 2.752, 4.851], [10.66, 3.395, 7.832], [3.001, 5.323, 7.419], [1.936, 1.726, 2.173], [8.71, 8.621, 5.783], [8.774, 0.411, 3.531], [3.056, 0.308, 10.245], [0.871, 6.329, 1.737], [4.314, 4.961, 1.622], [9.698, 3.931, 2.146], [5.516, 10.068, 8.981], [5.849, 8.08, 3.171]]}}, "structure_relaxed_by_dft": {"cubic_cell_side_angstrom": 11.011, "positions_angstrom": {"In": [[4.867, 6.309, 9.811], [0.273, 6.837, 7.174], [8.472, 9.787, 0.874], [10.212, 5.223, 10.48], [6.652, 3.273, 3.391], [3.688, 3.029, 4.562], [3.371, 10.354, 3.698], [5.421, 0.574, 1.627], [8.774, 5.247, 4.974], [5.875, 10.908, 5.619], [7.526, 5.319, 8.189], [10.594, 10.964, 6.679], [2.108, 3.607, 10.385], [8.136, 0.627, 8.654], [5.998, 2.932, 6.912], [0.448, 9.195, 3.491], [2.712, 1.332, 7.214], [7.676, 6.348, 1.145], [6.843, 3.002, 10.75], [2.97, 9.26, 6.875], [5.891, 7.067, 6.268], [10.442, 1.44, 10.867]], "O": [[0.971, 2.4, 6.591], [5.746, 6.333, 2.042], [9.719, 6.832, 5.845], [8.359, 1.522, 10.496], [10.563, 4.47, 3.858], [7.258, 6.62, 9.861], [3.654, 10.462, 1.052], [3.882, 3.17, 6.709], [7.216, 8.353, 1.726], [9.789, 6.096, 1.648], [0.527, 4.401, 1.04], [1.443, 10.631, 7.33], [1.533, 1.165, 0.292], [4.687, 7.234, 4.657], [2.376, 8.835, 4.859], [5.222, 0.586, 10.382], [4.842, 4.262, 3.451], [2.342, 7.25, 7.191], [5.493, 4.66, 10.983], [5.47, 10.063, 3.642], [8.579, 2.452, 3.429], [7.888, 10.495, 5.057], [3.17, 4.919, 9.237], [9.564, 3.585, 6.129], [1.178, 8.392, 1.406], [2.619, 5.676, 2.612], [2.76, 1.99, 9.179], [6.039, 2.543, 1.557], [10.32, 0.948, 4.81], [2.847, 5.202, 5.324], [3.808, 1.369, 2.982], [9.904, 1.456, 8.028], [0.973, 4.91, 7.502], [10.511, 8.097, 8.617], [9.555, 5.093, 8.515], [3.462, 6.503, 0.351], [8.841, 9.844, 7.519], [6.95, 3.358, 8.661], [3.077, 3.275, 1.159], [10.513, 9.285, 5.39], [3.678, 10.628, 8.437], [0.084, 3.225, 9.783], [6.311, 0.676, 7.623], [0.763, 7.098, 3.669], [4.996, 5.925, 7.732], [9.728, 9.956, 2.607], [5.312, 9.086, 7.021], [7.947, 4.921, 3.074], [2.086, 9.401, 10.157], [7.367, 9.811, 9.731], [6.976, 4.901, 6.165], [1.731, 2.752, 3.912], [7.697, 7.473, 7.37], [10.66, 2.075, 1.9], [4.773, 8.473, 10.085], [7.466, 0.217, 1.982], [8.506, 4.251, 0.425], [3.762, 8.323, 2.57], [7.27, 7.673, 4.669], [0.715, 6.635, 10.63], [9.255, 8.022, 10.904], [3.749, 0.187, 5.718], [5.929, 2.069, 5.029], [10.18, 10.395, 10.594], [1.494, 10.954, 3.07]], "Sn": [[2.751, 6.9, 4.222], [3.265, 8.483, 0.613], [8.487, 8.258, 9.034], [0.241, 8.636, 10.507], [10.99, 2.806, 4.865], [10.624, 3.394, 7.826], [3.022, 5.194, 7.299], [1.871, 1.749, 2.183], [8.669, 8.643, 5.763], [8.803, 0.46, 3.512], [3.067, 0.322, 10.266], [0.845, 6.309, 1.76], [4.277, 4.945, 1.619], [9.656, 3.924, 2.151], [5.497, 10.039, 8.946], [5.806, 8.064, 3.134]]}}, "run_times": ["melt and quench on the learned potential PET-MAD-S 1.6 (with VASP's single points, to correct its pressure), 5 runs (98 to 103 atoms): 2,922 to 6,776 s each on 16 vCPUs (AMD EPYC, Intel Xeon).", "r²SCAN+rVV10 relaxation in VASP, 6 runs (98 to 103 atoms): 561 to 5,392 s each on 16 vCPUs (AMD EPYC, Intel Xeon).", "r²SCAN response to a field in VASP, 4 runs (98 to 103 atoms): 1,830 to 4,574 s each on 16 vCPUs (AMD EPYC, Intel Xeon).", "r²SCAN+rVV10 force constants in VASP, 4 runs (98 to 103 atoms): 795 to 1,010 s each on 16 vCPUs (Intel Xeon).", "r²SCAN+rVV10 elastic constants in VASP, 6 runs (98 to 103 atoms): 1,243 to 3,330 s each on 16 vCPUs (AMD EPYC, Intel Xeon).", "HSE06 levels in VASP, 4 runs (98 to 103 atoms): 258 to 486 s each on 16 vCPUs (AMD EPYC, Intel Xeon).", "r²SCAN optical spectrum in VASP, 4 runs (98 to 103 atoms): 1,224 to 2,315 s each on 16 vCPUs (AMD EPYC, Intel Xeon).", "melt and quench on the learned potential PET-MAD-S 1.6 (98 atoms): 10,364 s on 4 vCPUs (Intel Xeon)."]}